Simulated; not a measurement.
{"formula": "MgZr2Pd3", "space_group": "P-3m1", "property": "plasma frequency and Fermi velocity", "method": {"name": "r²SCAN", "program": "The DFT code and BoltzTraP2 26.3.1", "known_error": "In our tests on 28 metals, its plasma frequencies missed the measured ones by 13% in the median and were mostly too high, most of all in the magnets Fe and FeSn, at 1.7 and 2.6 times the measured."}, "notes": ["BoltzTraP2 interpolated the bands from 1791 irreducible k-points. The sums over the Fermi surface are at 300 K, without spin–orbit coupling. The plasma frequency is Drude's, unscreened. All electrons are taken to have one mean free path λ, which isn't calculated. Correlations that make electrons heavier are left out."], "caution": "The crystal's structure or ground state is in some doubt; see the notes after the results.", "structure": {"cell": {"a": 4.628, "c": 11.505}, "sites": [["Mg", "2d", "1/3", "2/3", 0.162], ["Zr", "1a", 0, 0, 0], ["Zr", "1b", 0, 0, 0.5], ["Zr", "2d", "1/3", "2/3", 0.6751], ["Pd", "2c", 0, 0, 0.2488], ["Pd", "2d", "1/3", "2/3", 0.4059], ["Pd", "2d", "1/3", "2/3", 0.9203]], "relaxed_in": "r²SCAN", "starting_structure": "a calculated one from the Alexandria database"}, "values": {"plasma_frequency_eV": 3.62, "rms_fermi_velocity_1e5_m_per_s": 3.52, "resistivity_times_mean_free_path_1e-16_ohm_m2": 14.3, "lowest_plasma_frequency_eV": 3.55, "highest_plasma_frequency_eV": 3.77, "resistivity_times_mean_free_path_along_best_axis_1e-16_ohm_m2": 13.5, "resistivity_times_mean_free_path_along_worst_axis_1e-16_ohm_m2": 14.8}, "ground_state": {"method": "r²SCAN", "program": "dft", "energy_above_hull_meV_per_atom": 42, "magnetic_order": "none"}, "notes_on_the_results": {"notes": ["The plasma frequency is 3.55 eV in the ab plane and 3.77 along c, with a root mean square of 3.62. On their own k-mesh, these sums have 0.72 states per eV and atom at the Fermi level.", "The resistivity times λ is 14.8 × 10⁻¹⁶ Ω m² in the ab plane and 13.5 along c, with a harmonic mean of 14.3.", "The remaining notes are on the crystal's structure and ground state.", "Started from a learned potential's guess instead, DFT relaxes the crystal into another form, with space group P-3m1 and 17.96 Å³ per atom, which is 5 meV per atom lower."]}, "run_times": {"this_property": ["r²SCAN single point with band energies (12 atoms, 243 k-points, bands at 50 k-points): 23 s on 4 vCPUs (AMD EPYC).", "r²SCAN single point with band energies, 9 runs (12 atoms, 243 k-points): from 12 s (bands at 119 k-points) to 33 s (bands at 895 k-points) on 16 vCPUs (AMD EPYC), summing to 3.0 min.", "BoltzTraP2, band interpolation and Boltzmann transport, 5 runs (12 atoms): from 4 s (7 bands, 50 irreducible k-points) to 22 s (7 bands, 1,791 irreducible k-points) on 4 vCPUs (AMD EPYC), summing to 44 s.", "Together these used 52 vCPU-minutes."]}}